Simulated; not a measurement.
{"formula": "Co3Bi2Se2", "space_group": "C2/m", "property": "band gap", "method": {"name": "HSE06, without phonons or spin–orbit coupling", "program": "dft", "known_error": "In our tests HSE06 left no gap in two magnets that are measured to have one of about 1 eV or more."}, "notes": ["The calculation keeps the crystal's symmetry, so it could miss a gap that needs orbitals or charges to order, or atoms to pair.", "The remaining notes are on the crystal's structure and ground state.", "r²SCAN+rVV10 can give a metal moments that are too large, or that the real one lacks, and can choose the wrong order.", "r²SCAN puts the magnetic metals Cr, Fe and Co too low in energy beside many of their compounds, so this crystal's energy above the hull may be too high."], "caution": "Some of these results are doubtful; see the notes after them.", "structure": {"cell": {"a": 10.509, "b": 8.147, "c": 8.364, "beta": 128.75}, "sites": [["Co", "4e", 0.25, 0.25, 0], ["Co", "4g", 0, 0.2415, 0], ["Co", "4i", 0.2085, 0, 0.1523], ["Bi", "4i", 0.0034, 0, 0.7583], ["Bi", "4i", 0.4878, 0, 0.2085], ["Se", "8j", 0.2273, 0.2443, 0.7056]], "relaxed_in": "r²SCAN+rVV10", "starting_structure": "a guess, made by putting other elements into another crystal's structure, and relaxing or resizing it with learned potentials"}, "values": {"band_gap_eV": 0.0}, "ground_state": {"method": "r²SCAN+rVV10", "program": "dft", "energy_above_hull_meV_per_atom": 133, "band_gap_eV": 0.0, "band_gap_with_spin_orbit_eV": 0.0, "magnetic_order": "antiferromagnetic"}, "notes_on_the_results": {"notes": ["HSE06's state is the lower of two that were found with the d or f orbitals filled differently, by 6 meV per atom."]}, "run_times": {"this_property": ["HSE06 single point with band energies, 2 runs (28 atoms, 18 k-points, bands at 12 k-points, spin-polarised): 2.3 to 2.8 min each on 32 vCPUs (Intel Xeon).", "PBEsol+U single point, 3 runs (28 atoms, 9 k-points, spin-polarised): 24 s to 4.7 min each on 4 vCPUs (Intel Xeon), summing to 5.8 min.", "PBEsol+U search for the lowest filling of the orbitals (28 atoms, 9 k-points, spin-polarised, light settings): 12 min on 16 vCPUs (Intel Xeon).", "PBEsol+U single point, 2 runs (28 atoms, 9 k-points, spin-polarised): 5.3 to 5.9 min each on 4 vCPUs (Intel Xeon).", "Together these used 7.1 vCPU-hours."]}}